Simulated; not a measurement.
{"subject": "Diffusion of Cl in place of Ni, with one Ni vacancy, along the coincidence interface of NiAl(110) with N-terminated wurtzite AlN(000-1)", "series": ["Vacancies, alone or with a guest, diffusing along the coincidence interface of NiAl(110) with N-terminated wurtzite AlN(000-1), in which the moving element changes", "Diffusion of Cl in place of Ni, with one Ni vacancy, along interfaces of NiAl (CsCl type), in which the liner or cap changes"], "method": "Plane-wave PAW r²SCAN, at a cutoff of 510 eV, with no spin–orbit coupling, zero-point energy, tunnelling or entropy. The periodic cell has 196 sites and one defect, 8.1 Å from its images. Its size is fixed, as are the atoms at its second interface, 14.2 Å away through the NiAl and 10.3 Å on the other side. The perfect crystal's cell has 128 sites, and meshes that are about as dense. A learned potential proposed the defect's forms and the hops between them, some of several atoms at once, from 4.5 Å into the NiAl, where heights are negative, to 1.0 Å beyond the interface. The guest wasn't tried on the sites of the AlN or inside that, where it may lie lower. An optimiser of ours then relaxed on r²SCAN's forces the forms that might be lowest, and the forms and saddles of the lowest routes, aiming at 0.03 eV/Å, on 4 k-points and with a Gaussian smearing of 0.25 eV. Those runs had no spin. It passed by those of the host's hops that the potential, corrected by the case's DFT results, put about 0.3 eV or more under their route's top. Hops in which atoms pass from site to site in a ring round the cell, or that take an antisite about half its width from the rest of the defect, were left out. Each relaxed hop was traced from end to end, in steps that move no atom by more than about 1 Å, so a short one may have no points but its ends and its top. No frequencies were calculated. Each energy is a single point on 26 k-points, with a search for lower electronic states, extrapolated from a smearing of 0.15 eV. There the program solves a few k-points and interpolates to the rest, and the search's trials take a coarser mesh. The other methods are such single points on r²SCAN's deciding structures, on 26 k-points, scaled to their own volume of NiAl: PBEsol (480 eV, lengths × 0.9993) and RPBE (480 eV, lengths × 1.0186). Lengths, charges and moments are r²SCAN's. A route is a chain of hops that carries Cl on without end, at least partly along the named direction, and its migration barrier is its highest point over that defect's lowest form. A guest and its vacancy or extra atom travel together, within about half the cell's width, so routes on which they part are left out. Of the host's atoms only Ni was sent from site to site, so forms and routes with antisites weren't sought, though any that turned up count. They could raise or lower the barrier. Each migration barrier counts from the lowest state in its own cell, so where the interface binds the mover it can have a higher one than the crystal and still carry more.", "known_errors": "In random cases without a gap, a second search, twice as hard and on another potential, changed the easiest direction's value by 0.03 eV on average (2% of the mean value), and by over 0.1 eV in 4 of 32, and the other direction's by 0.02 eV on average (1% of the mean value), and by over 0.1 eV in 3 of 32. In tests, mostly of metals' grain boundaries, a new search in a cell of about twice the area changed the easiest direction's value by 0.15 eV on average (8% of the mean value), and by over 0.1 eV in 7 of 12, and the other direction's by 0.13 eV on average (6% of the mean value), and by over 0.1 eV in 3 of 11. One ordered boundary or interface at 0 K isn't a real one, which is more disordered and has many routes. ", "lab_check": "This sort missed its lab check, of activation energies along wires' interfaces. Differences between liners or caps were off by 0.39 eV, or 128% of their measured size. Real liners and caps are often amorphous, and ours are crystals.", "clean_interface": {"method": "r²SCAN", "surface_cells_of_wire_and_partner": [8, 11], "angle_between_their_shortest_lattice_vectors_deg": 12.4, "wire_strain_percent": 0, "partner_principal_strains_percent": [3.7, -2.7], "wire_thickness_A": 14.2, "partner_thickness_A": 10.3, "wire_atoms_in_a_full_layer": 16, "wire_atoms_added_at_the_interface": -4, "wires_outer_layers": [{"atoms": 12, "spacing_from_the_partners_first_layer_A": 1.84}], "pairs_across_the_interface": {"Al-Al": {"shortest_A": 2.65, "within_2.9_A": {"pairs_per_nm2": 6.5, "mean_A": 2.77}}, "Al-N": {"shortest_A": 1.88, "within_2.3_A": {"pairs_per_nm2": 7.5, "mean_A": 1.94}}, "Ni-Al": {"shortest_A": 2.72, "within_2.94_A": {"pairs_per_nm2": 5.4, "mean_A": 2.83}}, "Ni-N": {"shortest_A": 1.98, "within_2.34_A": {"pairs_per_nm2": 5.4, "mean_A": 2.03}}}, "work_of_separation_J_m2": 3.96, "parted_face": "The faces keep the interface's own arrangement or number of atoms, so they aren't both perfect.", "work_of_adhesion_against_a_perfect_face_J_m2": 3.44, "work_of_parting_one_layer_within_the_wire_J_m2": 3.42, "found_by": "learned potentials' searches over translations and the number of the wire's formula units, with the lowest forms relaxed in r²SCAN. The orientation and termination were chosen, and the interface was kept sharp.", "antisites": "The clean interface already has Ni on a site of the crystal's Al (2.8 Å from the plane). Sites here are named by their atoms in the clean cell. So a guest or vacancy in such an atom's place is really on the other sublattice, and its binding includes that antisite's removal, while the other element in its place restores the crystal's order."}, "doubts": ["Some of these results are doubtful; see the notes after them."], "in_the_perfect_crystal": [{"defect": "Cl in place of Ni, with one Ni vacancy", "searched": {"PET-MAD": {"starts": 20, "forms": 4, "paths": 14}, "r²SCAN": {"forms": 2, "paths": 1}}, "forms": [{"form": "A", "Cl": {"neighbours_A": {"Al": [2.33, 2.33, 2.34, 2.34]}, "next_atom_beyond_those_A": 3.0, "Voronoi_volume_A3": 14.9, "from_the_nearest_Ni_site_A": 0.77, "Bader_charge_e": -1.24}, "emptiest_Ni_site_before_it_was_emptied": {"neighbours_A": {"Al": [2.48, 2.48, 2.48, 2.48, 2.48, 2.48, 2.48, 2.48], "Ni": [2.86, 2.86, 2.86, 2.86, 2.86, 2.86]}, "next_atom_beyond_those_A": 4.05, "Voronoi_volume_A3": 11.7}, "nearest_atom_to_that_site_now_A": 2.09, "Cl_to_that_A": 2.09, "over_the_lowest_form_eV": {"r²SCAN": 0.0}}, {"form": "B", "Cl": {"neighbours_A": {"Al": [2.41, 2.44, 2.58, 2.58, 2.61, 2.61, 2.78, 2.81], "Ni": [2.82, 2.83, 2.95, 3.0, 3.14, 3.15]}, "next_atom_beyond_those_A": 3.77, "Voronoi_volume_A3": 13.3, "from_the_nearest_Ni_site_A": 0.26, "Bader_charge_e": -1.2}, "emptiest_Ni_site_before_it_was_emptied": {"neighbours_A": {"Al": [2.48, 2.48, 2.48, 2.48, 2.48, 2.48, 2.48, 2.48], "Ni": [2.86, 2.86, 2.86, 2.86, 2.86, 2.86]}, "next_atom_beyond_those_A": 4.05, "Voronoi_volume_A3": 11.7}, "nearest_atom_to_that_site_now_A": 2.33, "Cl_to_that_A": 4.31, "over_the_lowest_form_eV": {"r²SCAN": 0.52}}], "main_hops": [{"hop": 1, "between_forms": ["A", "B"], "atoms_that_move_A": [["Ni", 2.96], ["Cl", 0.97]], "Cl_at_the_top": {"neighbours_A": {"Al": [2.29, 2.31]}, "next_atom_beyond_those_A": 2.54, "Voronoi_volume_A3": 13.9}, "top_over_its_two_ends_eV": {"r²SCAN": [3.03, 2.51]}, "top_over_the_lowest_form_eV": {"r²SCAN": 3.03}}], "lowest_route_in_any_direction": {"hops_in_a_repeat": 5, "repeat_A": 2.86, "highest_hop": 1, "migration_barrier_eV": {"r²SCAN": 3.03, "PBEsol": 2.79, "RPBE": 2.58}}}], "at_the_interface": [{"defect": "Cl in place of Ni, with one Ni vacancy", "searched": {"PET-MAD": {"starts": 182, "forms": 261, "paths": 465}, "r²SCAN": {"forms": 42, "paths": 21, "further_tops_looked_at": 8}}, "forms": [{"form": "A", "Cl": {"height_A": -1.48, "neighbours_A": {"Al": [2.24, 2.44], "Ni": [2.32]}, "next_atom_beyond_those_A": 2.79, "Voronoi_volume_A3": 16.9, "from_the_nearest_Ni_site_A": 2.17, "Bader_charge_e": -0.97}, "emptiest_Ni_site_before_it_was_emptied": {"height_A": -1.03, "neighbours_A": {"N": [2.14], "Al": [2.33, 2.33, 2.41, 2.45, 2.57, 2.72], "Ni": [2.65, 2.68]}, "next_atom_beyond_those_A": 2.88, "Voronoi_volume_A3": 12.1}, "nearest_atom_to_that_site_now_A": 1.87, "Cl_to_that_A": 4.75, "over_the_lowest_form_eV": {"r²SCAN": 0.0}}, {"form": "B", "Cl": {"height_A": -1.57, "neighbours_A": {"Ni": [2.28, 2.29], "Al": [2.45, 2.53]}, "next_atom_beyond_those_A": 2.88, "Voronoi_volume_A3": 17.0, "from_the_nearest_Ni_site_A": 1.43, "Bader_charge_e": -0.84}, "emptiest_Ni_site_before_it_was_emptied": {"height_A": -0.97, "neighbours_A": {"N": [2.06], "Al": [2.32, 2.36, 2.42, 2.5, 2.65], "Ni": [2.44, 2.52]}, "next_atom_beyond_those_A": 2.87, "Voronoi_volume_A3": 11.6}, "nearest_atom_to_that_site_now_A": 1.64, "Cl_to_that_A": 1.64, "host_atoms_well_off_their_sites": 1, "over_the_lowest_form_eV": {"r²SCAN": 0.02}}, {"form": "C", "Cl": {"height_A": -1.5, "neighbours_A": {"Al": [2.25, 2.4], "Ni": [2.34]}, "next_atom_beyond_those_A": 2.81, "Voronoi_volume_A3": 17.2, "from_the_nearest_Ni_site_A": 2.07, "Bader_charge_e": -0.97}, "emptiest_Ni_site_before_it_was_emptied": {"height_A": -1.03, "neighbours_A": {"N": [2.14], "Al": [2.33, 2.33, 2.41, 2.45, 2.57, 2.72], "Ni": [2.65, 2.68]}, "next_atom_beyond_those_A": 2.88, "Voronoi_volume_A3": 12.1}, "nearest_atom_to_that_site_now_A": 1.86, "Cl_to_that_A": 4.45, "over_the_lowest_form_eV": {"r²SCAN": 0.07}}, {"form": "D", "Cl": {"height_A": -1.39, "neighbours_A": {"Ni": [2.18, 2.31, 2.32], "Al": [2.5, 2.7, 2.74]}, "next_atom_beyond_those_A": 2.84, "Voronoi_volume_A3": 14.9, "from_the_nearest_Ni_site_A": 1.7, "Bader_charge_e": -0.8}, "emptiest_Ni_site_before_it_was_emptied": {"height_A": -0.92, "neighbours_A": {"N": [1.99], "Al": [2.36, 2.5, 2.5, 2.59, 2.59, 2.71], "Ni": [2.64]}, "next_atom_beyond_those_A": 2.87, "Voronoi_volume_A3": 12.1}, "nearest_atom_to_that_site_now_A": 1.91, "Cl_to_that_A": 4.7, "host_atoms_well_off_their_sites": 1, "over_the_lowest_form_eV": {"r²SCAN": 0.82}}, {"form": "E", "Cl": {"height_A": -1.14, "neighbours_A": {"Al": [2.25, 2.38], "Ni": [2.26]}, "next_atom_beyond_those_A": 2.74, "Voronoi_volume_A3": 16.2, "from_the_nearest_Ni_site_A": 1.18}, "emptiest_Ni_site_before_it_was_emptied": {"height_A": -0.97, "neighbours_A": {"N": [2.06], "Al": [2.32, 2.36, 2.42, 2.5, 2.65], "Ni": [2.44, 2.52]}, "next_atom_beyond_those_A": 2.87, "Voronoi_volume_A3": 11.6}, "nearest_atom_to_that_site_now_A": 1.07, "Cl_to_that_A": 2.14, "host_atoms_well_off_their_sites": 2, "over_the_lowest_form_eV": {"r²SCAN": 0.95}}, {"form": "F", "Cl": {"height_A": -1.12, "neighbours_A": {"Al": [2.2, 2.35, 2.5, 2.54], "Ni": [2.56], "N": [2.67, 2.78]}, "next_atom_beyond_those_A": 2.94, "Voronoi_volume_A3": 14.7, "from_the_nearest_Ni_site_A": 1.0, "Bader_charge_e": -1.09}, "emptiest_Ni_site_before_it_was_emptied": {"height_A": -0.96, "neighbours_A": {"N": [1.99], "Al": [2.37, 2.41, 2.45, 2.48, 2.63], "Ni": [2.57]}, "next_atom_beyond_those_A": 2.81, "Voronoi_volume_A3": 13.1}, "nearest_atom_to_that_site_now_A": 1.91, "Cl_to_that_A": 4.58, "over_the_lowest_form_eV": {"r²SCAN": 1.3}}, {"form": "G", "Cl": {"height_A": -1.65, "neighbours_A": {"Al": [2.24, 2.34], "Ni": [2.28]}, "next_atom_beyond_those_A": 2.72, "Voronoi_volume_A3": 16.5, "from_the_nearest_Ni_site_A": 1.16, "Bader_charge_e": -1.0}, "emptiest_Ni_site_before_it_was_emptied": {"height_A": -0.97, "neighbours_A": {"N": [2.06], "Al": [2.32, 2.36, 2.42, 2.5, 2.65], "Ni": [2.44, 2.52]}, "next_atom_beyond_those_A": 2.87, "Voronoi_volume_A3": 11.6}, "nearest_atom_to_that_site_now_A": 1.61, "Cl_to_that_A": 2.16, "host_atoms_well_off_their_sites": 2, "over_the_lowest_form_eV": {"r²SCAN": 1.33}}, {"form": "H", "Cl": {"height_A": -1.65, "neighbours_A": {"Ni": [2.28, 2.42, 2.44, 2.62], "Al": [2.57, 2.76]}, "next_atom_beyond_those_A": 3.03, "Voronoi_volume_A3": 16.3, "from_the_nearest_Ni_site_A": 1.54}, "emptiest_Ni_site_before_it_was_emptied": {"height_A": -2.81, "neighbours_A": {"Al": [2.36, 2.38, 2.38, 2.43, 2.47, 2.5, 2.51], "Ni": [2.57, 2.73, 2.83, 2.87, 3.03]}, "next_atom_beyond_those_A": 3.66, "Voronoi_volume_A3": 11.8}, "nearest_atom_to_that_site_now_A": 2.02, "Cl_to_that_A": 4.37, "host_atoms_well_off_their_sites": 1, "over_the_lowest_form_eV": {"r²SCAN": 1.71}}, {"form": "I", "Cl": {"height_A": -1.59, "neighbours_A": {"Al": [2.33, 2.36, 2.6], "Ni": [2.38]}, "next_atom_beyond_those_A": 3.01, "Voronoi_volume_A3": 17.5, "from_the_nearest_Ni_site_A": 1.82, "Bader_charge_e": -1.03}, "antisites": ["Al on Ni, 4.8 Å from the empty site"], "atoms_between_sites": ["Al", "Cl"], "element_of_the_empty_site": "Ni", "emptiest_Ni_site_before_it_was_emptied": {"height_A": -2.81, "neighbours_A": {"Al": [2.43, 2.44, 2.49, 2.53, 2.56, 2.64, 2.65], "Ni": [2.5, 2.52, 2.72, 2.84, 2.86, 2.86, 3.08]}, "next_atom_beyond_those_A": 3.91, "Voronoi_volume_A3": 12.0}, "nearest_atom_to_that_site_now_A": 0.62, "Cl_to_that_A": 3.68, "host_atoms_well_off_their_sites": 2, "over_the_lowest_form_eV": {"r²SCAN": 1.95}}, {"form": "J", "Cl": {"height_A": -1.19, "neighbours_A": {"Al": [2.24, 2.28], "Ni": [2.29]}, "next_atom_beyond_those_A": 2.57, "Voronoi_volume_A3": 15.5, "from_the_nearest_Ni_site_A": 1.28, "Bader_charge_e": -1.04}, "emptiest_Ni_site_before_it_was_emptied": {"height_A": -0.92, "neighbours_A": {"N": [1.99], "Al": [2.36, 2.5, 2.5, 2.59, 2.59, 2.71], "Ni": [2.64]}, "next_atom_beyond_those_A": 2.87, "Voronoi_volume_A3": 12.1}, "nearest_atom_to_that_site_now_A": 1.98, "Cl_to_that_A": 3.09, "over_the_lowest_form_eV": {"r²SCAN": 1.97}}, {"form": "K", "Cl": {"height_A": -1.74, "neighbours_A": {"Ni": [2.37, 2.7], "Al": [2.4, 2.43, 2.54]}, "next_atom_beyond_those_A": 3.17, "Voronoi_volume_A3": 17.5, "from_the_nearest_Ni_site_A": 1.17, "Bader_charge_e": -0.97, "moment_muB": 0.0}, "emptiest_Ni_site_before_it_was_emptied": {"height_A": -2.81, "neighbours_A": {"Al": [2.36, 2.38, 2.38, 2.43, 2.47, 2.5, 2.51], "Ni": [2.57, 2.73, 2.83, 2.87, 3.03]}, "next_atom_beyond_those_A": 3.66, "Voronoi_volume_A3": 11.8}, "nearest_atom_to_that_site_now_A": 2.09, "Cl_to_that_A": 2.51, "host_atoms_well_off_their_sites": 4, "over_the_lowest_form_eV": {"r²SCAN": 2.7}}], "main_hops": [{"hop": 1, "between_forms": ["E", "D"], "atoms_that_move_A": [["Cl", 3.65], ["Al", 1.42], ["Al", 0.9]], "Cl_at_the_top": {"height_A": -1.12, "neighbours_A": {"Al": [2.16, 2.26]}, "next_atom_beyond_those_A": 2.51, "Voronoi_volume_A3": 15.6, "Bader_charge_e": -1.06}, "top_over_its_two_ends_eV": {"r²SCAN": [1.34, 1.48]}, "top_over_the_lowest_form_eV": {"r²SCAN": 2.29}}, {"hop": 2, "between_forms": ["I", "H"], "atoms_that_move_A": [["Cl", 2.87], ["Al", 2.36]], "Cl_at_the_top": {"height_A": -1.36, "neighbours_A": {"Al": [2.3, 2.43, 2.53, 2.69, 2.73], "Ni": [2.5, 2.68], "N": [2.8]}, "next_atom_beyond_those_A": 2.96, "Voronoi_volume_A3": 15.8}, "top_over_its_two_ends_eV": {"r²SCAN": [1.12, 1.36]}, "top_over_the_lowest_form_eV": {"r²SCAN": 3.07}}, {"hop": 3, "between_forms": ["one that isn't listed", "one that isn't listed"], "atoms_that_move_A": [["Ni", 2.53]], "Ni_at_the_top": {"height_A": -1.56, "neighbours_A": {"Al": [2.27, 2.32, 2.36, 2.56, 2.86], "Ni": [2.65, 2.73], "N": [2.69]}, "next_atom_beyond_those_A": 3.23, "Voronoi_volume_A3": 15.0, "Bader_charge_e": -1.27}, "top_over_the_lowest_form_eV": {"r²SCAN": 3.11}}, {"hop": 4, "between_forms": ["J", "F"], "atoms_that_move_A": [["Ni", 3.13]], "Ni_at_the_top": {"height_A": -0.84, "neighbours_A": {"N": [2.07], "Al": [2.24, 2.34, 2.38, 2.55]}, "next_atom_beyond_those_A": 2.71, "Voronoi_volume_A3": 13.8, "Bader_charge_e": -0.95}, "top_over_its_two_ends_eV": {"r²SCAN": [1.19, 1.85]}, "top_over_the_lowest_form_eV": {"r²SCAN": 3.16}}, {"hop": 5, "between_forms": ["one that isn't listed", "one that isn't listed"], "atoms_that_move_A": [["Ni", 2.74]], "Ni_at_the_top": {"height_A": -2.64, "neighbours_A": {"Cl": [2.31], "Al": [2.36, 2.48, 2.58, 2.71, 2.86], "Ni": [2.53, 2.56]}, "next_atom_beyond_those_A": 3.2, "Voronoi_volume_A3": 14.7}, "top_over_the_lowest_form_eV": {"r²SCAN": 3.4}}, {"hop": 6, "between_forms": ["K", "G"], "atoms_that_move_A": [["Ni", 2.85], ["Ni", 2.58]], "Ni_at_the_top": {"height_A": -1.72, "neighbours_A": {"Cl": [2.23], "Al": [2.26, 2.26, 2.39, 2.41], "Ni": [2.44]}, "next_atom_beyond_those_A": 3.1, "Voronoi_volume_A3": 13.8}, "top_over_its_two_ends_eV": {"r²SCAN": [0.77, 2.14]}, "top_over_the_lowest_form_eV": {"r²SCAN": 3.47}}], "lowest_route_along_[001]": {"hops_in_a_repeat": 26, "repeat_A": {"[001]": 11.45, "[1-10]": 0.0}, "highest_hop": 4, "migration_barrier_eV": {"r²SCAN": 3.16, "PBEsol": 3.01, "RPBE": 2.92}}, "lowest_route_along_[1-10]": {"highest_hop": 6, "migration_barrier_eV": {"r²SCAN": 3.47, "PBEsol": 3.41, "RPBE": 3.13}}}], "result": {"in the perfect crystal": {"migration_barrier_eV": {"r²SCAN": 3.03, "PBEsol": 2.79, "RPBE": 2.58}}, "along [001]": {"migration_barrier_eV": {"r²SCAN": 3.16, "PBEsol": 3.01, "RPBE": 2.92}}, "along [1-10]": {"migration_barrier_eV": {"r²SCAN": 3.47, "PBEsol": 3.41, "RPBE": 3.13}}, "segregation_energy_eV_negative_if_bound": {"r²SCAN": -3.94, "PBEsol": -3.57, "RPBE": -3.52}, "easiest_top_over_the_lowest_state_in_the_perfect_crystal_eV": {"r²SCAN": -0.79, "PBEsol": -0.56, "RPBE": -0.6}, "easiest_direction_less_the_perfect_crystal_eV": {"r²SCAN": 0.13, "PBEsol": 0.22, "RPBE": 0.34}, "agreement": "The methods agree on the sign. In r²SCAN, PBEsol and RPBE the migration barrier is higher along the interface. They span 0.21 eV, or 62% of the largest.", "with_the_segregation_energy_counted": {"about": "That difference plus the segregation energy is the change in the activation energy of the flux that this defect carries, while it's dilute and in equilibrium with the perfect crystal. A strongly bound one soon fills its sites, and then gains less. Another defect may carry more.", "easiest_direction_less_the_perfect_crystal_eV": {"r²SCAN": -3.81, "PBEsol": -3.35, "RPBE": -3.18}, "agreement": "The methods agree on the sign. In r²SCAN, PBEsol and RPBE that flux has a lower activation energy along the interface. They span 0.63 eV, or 17% of the largest."}, "log10_rates": {"about": "The common logarithm of (kT/h) exp(−E/kT), per second, with that migration barrier as E. The prefactor is assumed, and entropies and correlation are left out, so it may be off by a few powers of ten. It's for a defect that is already there.", "at_100_C": {"easiest direction": {"r²SCAN": -29.8, "PBEsol": -27.8, "RPBE": -26.5, "spread": 3.3}, "perfect crystal": {"r²SCAN": -28.0, "PBEsol": -24.8, "RPBE": -22.0, "spread": 6.0}}, "at_400_C": {"easiest direction": {"r²SCAN": -10.5, "PBEsol": -9.4, "RPBE": -8.7, "spread": 1.8}, "perfect crystal": {"r²SCAN": -9.5, "PBEsol": -7.7, "RPBE": -6.2, "spread": 3.3}}}}, "structures": {"of": "Cl in place of Ni, with one Ni vacancy, at the interface, relaxed in r²SCAN", "cell_A": [[0.0, 8.0993, 0.0], [-11.4542, 0.0, 0.0], [0.2327, -0.3445, 24.4566]], "interface_at_z_A": 12.23, "symbols": "Al Al Al Al Al Al Al Al N N N N N N N N N N N Al Al Al Al Al Al Al Al Al Al Al Ni Ni Ni Ni Ni Ni Ni Ni Al Al Al Al Al Al Al Al Al Al Al Al Al Al Al Al Al Al Al Al Al Al Al Al Al Al Al Al Al Al Al Al Al Al Al Al Al Al Al Al Al Al Al Al Al Al N N N N N N N N N N N Al Al Al Al Al Al Al Al Al Al Al N N N N N N N N N N N Al Al Al Al Al Al Al Al Al Al Al N N N N N N N N N N N Al Al Al Al Al Al Al Al Al Al Al Ni Ni Ni Ni Ni Ni Ni Ni Ni Ni Ni Ni Ni Ni Ni Ni Ni Ni Ni Ni Ni Ni Ni Ni Ni Ni Ni Ni Ni Ni Ni Ni Ni Ni Ni Ni Ni Ni Ni Ni Ni Ni Ni Ni Cl", "lowest_form_A": [[6.52, -6.47, 23.68], [6.48, -2.45, 23.76], [9.36, -6.48, 23.72], [9.36, -2.44, 23.8], [0.75, -6.5, 23.74], [0.78, -2.43, 23.79], [3.63, -6.49, 23.71], [3.64, -2.44, 23.75], [10.0, -6.96, 20.65], [6.87, -6.23, 20.62], [3.76, -5.52, 20.57], [0.62, -4.78, 20.55], [8.94, -4.02, 20.59], [5.83, -3.27, 20.62], [2.74, -2.56, 20.61], [11.07, -1.82, 20.6], [7.9, -1.08, 20.56], [4.77, -0.34, 20.54], [1.67, -7.69, 20.62], [8.25, -7.44, 21.22], [5.12, -6.71, 21.16], [2.01, -5.92, 21.19], [10.34, -5.18, 21.24], [7.21, -4.47, 21.28], [4.11, -3.79, 21.26], [1.0, -3.06, 21.16], [9.3, -2.25, 21.09], [6.15, -1.49, 21.16], [3.05, -0.79, 21.26], [11.4, -8.18, 21.29], [5.09, -0.4, 23.45], [5.02, -4.46, 23.68], [7.93, -0.39, 23.56], [7.87, -4.44, 23.73], [10.82, -0.41, 23.74], [10.77, -4.47, 23.66], [2.26, -0.44, 23.71], [2.19, -4.51, 23.53], [6.24, -4.13, 1.27], [6.24, -0.07, 1.18], [9.12, -4.13, 1.25], [9.09, -0.08, 1.23], [0.54, -4.14, 1.22], [0.54, -0.09, 1.26], [3.38, -4.14, 1.23], [3.43, -0.08, 1.22], [6.26, -2.13, 3.31], [6.25, -6.18, 3.28], [9.11, -2.13, 3.3], [9.12, -6.18, 3.3], [0.51, -2.14, 3.3], [0.51, -6.18, 3.29], [3.39, -2.14, 3.32], [3.38, -6.18, 3.29], [6.28, -8.24, 5.3], [6.24, -4.18, 5.34], [9.09, -8.23, 5.31], [9.13, -4.18, 5.36], [0.47, -8.22, 5.27], [0.49, -4.18, 5.3], [3.39, -0.14, 5.28], [3.36, -4.19, 5.29], [6.25, -6.22, 7.29], [6.26, -2.18, 7.37], [9.08, -6.23, 7.39], [9.14, -2.2, 7.4], [0.56, -6.19, 7.45], [0.48, -2.23, 7.37], [3.34, -6.22, 7.23], [3.37, -2.19, 7.27], [6.11, -4.12, 9.38], [6.25, -8.25, 9.33], [9.1, -4.3, 9.39], [9.16, -8.35, 9.44], [3.3, -1.58, 11.29], [0.49, -8.31, 9.28], [3.19, -4.16, 9.32], [3.31, -8.28, 9.01], [6.27, -2.05, 11.31], [5.8, -5.98, 11.35], [9.26, -2.42, 11.38], [8.74, -6.57, 11.44], [1.01, -5.97, 11.26], [0.73, -2.96, 11.28], [8.32, -7.3, 13.17], [5.24, -6.61, 13.06], [1.91, -5.91, 13.05], [10.34, -5.12, 13.3], [7.25, -4.41, 13.29], [4.11, -3.71, 13.19], [0.98, -2.93, 13.16], [9.3, -2.18, 13.23], [6.23, -1.5, 13.12], [3.11, -0.83, 13.04], [11.37, -8.12, 13.2], [10.08, -6.9, 13.8], [6.94, -6.16, 13.82], [3.73, -5.47, 13.62], [0.63, -4.69, 13.77], [8.97, -3.96, 13.8], [5.85, -3.27, 13.77], [2.74, -2.55, 13.77], [11.05, -1.74, 13.76], [7.95, -0.97, 13.72], [4.85, -0.29, 13.62], [1.68, -7.7, 13.64], [10.03, -6.94, 15.68], [6.9, -6.21, 15.68], [3.76, -5.5, 15.56], [0.66, -4.73, 15.66], [8.98, -3.98, 15.7], [5.85, -3.26, 15.66], [2.73, -2.54, 15.64], [11.07, -1.8, 15.66], [7.93, -1.03, 15.63], [4.81, -0.31, 15.55], [1.71, -7.7, 15.57], [8.28, -7.39, 16.25], [5.14, -6.67, 16.19], [2.03, -5.95, 16.18], [10.36, -5.18, 16.23], [7.23, -4.44, 16.24], [4.1, -3.74, 16.19], [0.99, -2.98, 16.24], [9.31, -2.23, 16.23], [6.18, -1.5, 16.19], [3.07, -0.77, 16.18], [11.42, -8.13, 16.22], [8.26, -7.37, 18.14], [5.13, -6.65, 18.09], [2.02, -5.93, 18.09], [10.34, -5.18, 18.12], [7.21, -4.43, 18.13], [4.1, -3.72, 18.1], [0.99, -2.97, 18.13], [9.3, -2.22, 18.13], [6.17, -1.49, 18.1], [3.05, -0.76, 18.09], [11.4, -8.11, 18.12], [10.02, -6.93, 18.73], [6.88, -6.19, 18.71], [3.76, -5.47, 18.67], [0.64, -4.74, 18.66], [8.96, -3.99, 18.69], [5.83, -3.25, 18.7], [2.74, -2.52, 18.7], [11.06, -1.77, 18.7], [7.91, -1.03, 18.67], [4.79, -0.31, 18.66], [1.68, -7.67, 18.71], [4.83, -6.14, 1.27], [4.82, -2.12, 1.33], [7.67, -6.13, 1.3], [7.66, -2.1, 1.3], [10.54, -6.17, 1.3], [10.56, -2.11, 1.29], [1.97, -6.19, 1.27], [1.99, -2.11, 1.32], [4.82, -4.15, 3.31], [4.84, -0.1, 3.24], [7.69, -4.16, 3.32], [7.68, -0.1, 3.25], [10.54, -4.16, 3.28], [10.52, -0.11, 3.26], [1.95, -4.15, 3.26], [1.96, -0.12, 3.29], [4.84, -2.16, 5.32], [4.83, -6.22, 5.26], [7.7, -2.18, 5.34], [7.7, -6.18, 5.3], [10.51, -2.14, 5.32], [10.53, -6.2, 5.34], [1.9, -2.14, 5.32], [1.9, -6.23, 5.3], [4.86, -8.26, 7.28], [4.76, -4.21, 7.35], [7.73, -8.26, 7.39], [7.65, -4.2, 7.4], [10.52, -8.22, 7.31], [10.56, -4.25, 7.43], [1.84, -8.27, 7.23], [1.93, -4.18, 7.27], [4.71, -2.04, 9.39], [7.5, -6.22, 9.45], [7.73, -2.23, 9.47], [10.52, -6.34, 9.4], [10.64, -2.31, 9.48], [4.79, -6.17, 9.19], [1.93, -2.09, 9.4], [4.54, -3.71, 11.28], [7.53, -4.31, 11.3], [10.39, -4.75, 11.34], [10.89, -7.96, 11.3], [0.68, -4.41, 9.43], [3.22, -6.87, 10.74]], "top_of_the_easiest_route_A": [[6.52, -6.47, 23.68], [6.48, -2.45, 23.76], [9.36, -6.48, 23.72], [9.36, -2.44, 23.8], [0.75, -6.5, 23.74], [0.78, -2.43, 23.79], [3.63, -6.49, 23.71], [3.64, -2.44, 23.75], [10.0, -6.96, 20.65], [6.87, -6.23, 20.62], [3.76, -5.52, 20.57], [0.62, -4.78, 20.55], [8.94, -4.02, 20.59], [5.83, -3.27, 20.62], [2.74, -2.56, 20.61], [11.07, -1.82, 20.6], [7.9, -1.08, 20.56], [4.77, -0.34, 20.54], [1.67, -7.69, 20.62], [8.25, -7.44, 21.22], [5.12, -6.71, 21.16], [2.01, -5.92, 21.19], [10.34, -5.18, 21.24], [7.21, -4.47, 21.28], [4.11, -3.79, 21.26], [1.0, -3.06, 21.16], [9.3, -2.25, 21.09], [6.15, -1.49, 21.16], [3.05, -0.79, 21.26], [11.4, -8.18, 21.29], [5.09, -0.4, 23.45], [5.02, -4.46, 23.68], [7.93, -0.39, 23.56], [7.87, -4.44, 23.73], [10.82, -0.41, 23.74], [10.77, -4.47, 23.66], [2.26, -0.44, 23.71], [2.19, -4.51, 23.53], [6.27, -4.15, 1.27], [6.28, -0.09, 1.18], [9.15, -4.15, 1.25], [9.13, -0.1, 1.24], [0.57, -4.16, 1.22], [0.57, -0.11, 1.25], [3.41, -4.16, 1.23], [3.47, -0.11, 1.21], [6.32, -2.19, 3.33], [6.33, -6.23, 3.27], [9.18, -2.18, 3.31], [9.18, -6.23, 3.28], [0.59, -2.19, 3.31], [0.57, -6.23, 3.25], [3.44, -2.19, 3.32], [3.45, -6.23, 3.25], [6.36, -8.32, 5.3], [6.34, -4.26, 5.33], [9.22, -8.31, 5.3], [9.24, -4.25, 5.34], [0.61, -8.31, 5.3], [0.6, -4.25, 5.32], [3.44, -0.21, 5.24], [3.44, -4.25, 5.29], [6.38, -6.34, 7.26], [6.34, -2.32, 7.32], [9.29, -6.34, 7.31], [9.27, -2.3, 7.39], [0.62, -6.31, 7.36], [0.68, -2.33, 7.46], [3.42, -6.32, 7.13], [3.5, -2.29, 7.39], [6.35, -4.42, 9.22], [6.25, -8.41, 9.04], [9.21, -4.35, 9.38], [9.36, -8.47, 9.36], [3.62, -2.26, 11.59], [0.75, -8.41, 9.4], [3.44, -4.35, 9.43], [3.53, -8.38, 9.37], [6.43, -1.82, 11.34], [4.83, -6.22, 11.3], [9.3, -2.3, 11.32], [9.19, -6.54, 11.51], [1.13, -5.97, 11.24], [0.75, -2.78, 11.34], [8.31, -7.23, 13.2], [4.94, -6.58, 13.13], [1.85, -5.91, 13.02], [10.2, -5.16, 13.16], [7.02, -4.38, 13.13], [3.93, -3.54, 13.14], [0.86, -2.92, 13.23], [9.18, -2.2, 13.2], [6.15, -1.41, 13.17], [3.04, -0.88, 13.06], [11.3, -8.11, 13.23], [10.02, -6.91, 13.89], [6.78, -6.12, 13.7], [3.58, -5.34, 13.67], [0.5, -4.69, 13.71], [8.79, -3.98, 13.69], [5.72, -3.18, 13.77], [2.56, -2.48, 13.89], [10.93, -1.74, 13.78], [7.9, -0.91, 13.74], [4.69, -0.27, 13.7], [1.64, -7.72, 13.61], [9.97, -6.93, 15.73], [6.8, -6.19, 15.61], [3.67, -5.43, 15.58], [0.56, -4.73, 15.62], [8.88, -3.99, 15.62], [5.76, -3.23, 15.65], [2.63, -2.51, 15.73], [10.97, -1.79, 15.67], [7.87, -1.01, 15.64], [4.73, -0.29, 15.6], [1.64, -7.68, 15.56], [8.2, -7.36, 16.23], [5.06, -6.63, 16.18], [1.94, -5.93, 16.18], [10.27, -5.15, 16.23], [7.14, -4.43, 16.21], [4.03, -3.7, 16.24], [0.89, -2.98, 16.25], [9.23, -2.23, 16.22], [6.12, -1.47, 16.2], [3.0, -0.74, 16.23], [11.36, -8.13, 16.24], [8.22, -7.36, 18.13], [5.09, -6.63, 18.08], [1.97, -5.92, 18.08], [10.29, -5.16, 18.12], [7.16, -4.43, 18.11], [4.06, -3.7, 18.12], [0.93, -2.97, 18.14], [9.26, -2.22, 18.12], [6.13, -1.48, 18.1], [3.0, -0.74, 18.11], [11.36, -8.11, 18.13], [9.97, -6.92, 18.73], [6.84, -6.18, 18.71], [3.72, -5.46, 18.68], [0.59, -4.73, 18.68], [8.91, -3.98, 18.7], [5.8, -3.24, 18.71], [2.69, -2.51, 18.71], [11.02, -1.77, 18.7], [7.88, -1.02, 18.67], [4.75, -0.29, 18.66], [1.64, -7.66, 18.73], [4.87, -6.16, 1.26], [4.86, -2.15, 1.34], [7.71, -6.16, 1.28], [7.68, -2.12, 1.3], [10.57, -6.18, 1.29], [10.59, -2.13, 1.3], [2.01, -6.21, 1.26], [2.03, -2.13, 1.32], [4.88, -4.21, 3.31], [4.9, -0.16, 3.24], [7.76, -4.2, 3.32], [7.74, -0.16, 3.25], [10.6, -4.21, 3.27], [10.6, -0.16, 3.27], [2.01, -4.21, 3.26], [2.01, -0.15, 3.26], [4.88, -2.25, 5.35], [4.92, -6.29, 5.21], [7.81, -2.24, 5.36], [7.8, -6.27, 5.3], [10.66, -2.22, 5.34], [10.65, -6.29, 5.28], [2.01, -2.22, 5.36], [1.98, -6.28, 5.22], [4.82, -8.33, 7.19], [4.84, -4.32, 7.31], [7.88, -8.39, 7.35], [7.84, -4.3, 7.36], [10.72, -8.37, 7.34], [10.72, -4.31, 7.43], [2.06, -8.38, 7.33], [2.05, -4.32, 7.33], [4.74, -6.34, 9.03], [4.94, -2.33, 9.58], [7.96, -6.43, 9.25], [7.73, -2.3, 9.41], [10.7, -6.42, 9.45], [10.76, -2.38, 9.48], [2.15, -6.42, 9.2], [2.23, -2.3, 9.56], [5.91, -4.1, 11.39], [10.56, -4.6, 11.25], [10.88, -8.35, 11.31], [0.79, -4.38, 9.46], [6.8, -7.46, 11.03]]}, "notes_on_the_results": {"doubts": ["For Cl in place of Ni, with one Ni vacancy, at the interface: its route along [1-10] passes a form with an atom on another element's site, and such routes weren't sought systematically.", "At the interface a lone Ni vacancy's lowest route passes through antisites in r²SCAN. Those weren't sought systematically beside the guest, so the guest's barrier may be too high, and its values don't compare with that vacancy's."]}, "run_times": ["search for forms and paths on the learned potential PET-MAD (195 atoms): 10,668 s on 16 vCPUs (AMD EPYC).", "r²SCAN relaxations of forms, paths and saddles in the DFT code, 18 runs (195 atoms): 9 to 182 s each on one H100.", "force constants on the learned potential PET-MAD, from which DFT's optimiser starts, 16 runs (195 atoms): 50 to 347 s each on 8 vCPUs (AMD EPYC, Intel Xeon).", "search for forms and paths on the learned potential PET-MAD, 12 runs (127 to 195 atoms): 2 to 1,488 s each on 8 vCPUs (AMD EPYC, Intel Xeon).", "r²SCAN single point, with a search for lower electronic states, in the DFT code, 21 runs (127 to 196 atoms): 35 to 65 s each on one H100.", "PBEsol stresses of the perfect crystal, for its lattice, in the DFT code (2 atoms): 5 s on 16 vCPUs (AMD EPYC).", "PBEsol single point, with a search for lower electronic states, in the DFT code, 7 runs (127 to 195 atoms): 21 to 32 s each on one H100.", "RPBE stresses of the perfect crystal, for its lattice, in the DFT code (2 atoms): 7 s on 16 vCPUs (AMD EPYC).", "RPBE single point, with a search for lower electronic states, in the DFT code, 7 runs (127 to 195 atoms): 21 to 38 s each on one H100.", "PBEsol single point, with a search for lower electronic states, in the DFT code (196 atoms): 312 s on 16 vCPUs (Intel Xeon).", "RPBE single point, with a search for lower electronic states, in the DFT code (196 atoms): 473 s on 16 vCPUs (Intel Xeon).", "r²SCAN relaxations of forms, paths and saddles in the DFT code, 3 runs (127 atoms): 502 to 569 s each on 8 vCPUs (AMD EPYC 9755, Intel Xeon 6975P-C).", "r²SCAN single point, with a search for lower electronic states, in the DFT code (128 atoms): 31 s on one H200.", "PBEsol single point, with a search for lower electronic states, in the DFT code (128 atoms): 17 s on one H200.", "RPBE single point, with a search for lower electronic states, in the DFT code (128 atoms): 22 s on one H200."]}